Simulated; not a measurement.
{"formula": "Y15HfO24", "space_group": "C2", "property": "electric field gradients and quadrupole couplings", "method": {"name": "r²SCAN", "program": "dft", "known_error": "In our tests on 74 crystals, none a known magnet or with a U, 83 quadrupole couplings lay typically 10% from the measured ones, but small ones can be far off, and in four salts with nearly degenerate d orbitals Fe's Mössbauer splittings were mostly 1.6 to 3 times too large."}, "notes": ["The gradients are for atoms at rest. Vzz is the tensor's principal value of largest size. A coupling is the size of eQVzz/h, for the isotope's tabulated quadrupole moment Q (Stone, IAEA, INDC(NDS)-0833, 2021). A site's number counts its element's sites in the structure's order.", "Spin–orbit coupling is left out, which can move the gradients at and beside Hf. In our tests it moved some heavy elements' by next to nothing, and Bi's in Bi₂Se₃ by over half.", "The gradients are those of the magnetic state, whose order, uneven filling of the orbitals or slight distortion can give a site a gradient or an asymmetry that the structure's symmetry forbids. Where it makes a site's atoms differ, the largest is given. An NQR line leaves out the hyperfine field of that order, which would split it.", "The remaining notes are on the crystal's structure and ground state.", "Without a U, r²SCAN can turn an insulating oxide or halide with moments into a metal.", "r²SCAN can give a metal moments that are too large, or that the real one lacks, and can choose the wrong order."], "caution": "Some of these results are doubtful; see the notes after them.", "values": {"sites": {"Y1": {"Vzz_1e21_V_per_m2": -4.45, "asymmetry": 0.11}, "Y2": {"Vzz_1e21_V_per_m2": -7.16, "asymmetry": 0.41}, "Y3": {"Vzz_1e21_V_per_m2": -7.19, "asymmetry": 0.78}, "Y4": {"Vzz_1e21_V_per_m2": 12.5, "asymmetry": 0.28}, "Y5": {"Vzz_1e21_V_per_m2": 12.3, "asymmetry": 0.34}, "Y6": {"Vzz_1e21_V_per_m2": -6.5, "asymmetry": 0.62}, "Y7": {"Vzz_1e21_V_per_m2": -5.04, "asymmetry": 0.56}, "Y8": {"Vzz_1e21_V_per_m2": 7.54, "asymmetry": 0.93}, "Y9": {"Vzz_1e21_V_per_m2": -6.7, "asymmetry": 0.03}, "Hf": {"Vzz_1e21_V_per_m2": -11.2, "asymmetry": 0.42, "isotope": "177Hf", "quadrupole_coupling_size_MHz": 915, "highest_NQR_line_MHz": 193}, "O1": {"Vzz_1e21_V_per_m2": -2.08, "asymmetry": 0.62, "Vzz_axis": "at 80° to its shortest bond (to Hf)", "isotope": "17O", "quadrupole_coupling_size_MHz": 1.28, "highest_NQR_line_MHz": 0.362}, "O2": {"Vzz_1e21_V_per_m2": -0.9, "asymmetry": 0.74, "Vzz_axis": "at 49° to its shortest bond (to Y)", "isotope": "17O", "quadrupole_coupling_size_MHz": 0.559, "highest_NQR_line_MHz": 0.154}, "O3": {"Vzz_1e21_V_per_m2": 1.19, "asymmetry": 0.49, "Vzz_axis": "at 30° to its shortest bond (to Y)", "isotope": "17O", "quadrupole_coupling_size_MHz": 0.738, "highest_NQR_line_MHz": 0.212}, "O4": {"Vzz_1e21_V_per_m2": -1.49, "asymmetry": 0.84, "Vzz_axis": "at 51° to its shortest bond (to Y)", "isotope": "17O", "quadrupole_coupling_size_MHz": 0.924, "highest_NQR_line_MHz": 0.251}, "O5": {"Vzz_1e21_V_per_m2": 1.6, "asymmetry": 0.77, "Vzz_axis": "at 22° to its shortest bond (to Hf)", "isotope": "17O", "quadrupole_coupling_size_MHz": 0.988, "highest_NQR_line_MHz": 0.271}, "O6": {"Vzz_1e21_V_per_m2": 1.68, "asymmetry": 0.81, "Vzz_axis": "at 79° to its shortest bond (to Y)", "isotope": "17O", "quadrupole_coupling_size_MHz": 1.04, "highest_NQR_line_MHz": 0.284}, "O7": {"Vzz_1e21_V_per_m2": 1.44, "asymmetry": 0.74, "Vzz_axis": "at 69° to its shortest bond (to Y)", "isotope": "17O", "quadrupole_coupling_size_MHz": 0.893, "highest_NQR_line_MHz": 0.247}, "O8": {"Vzz_1e21_V_per_m2": 1.44, "asymmetry": 0.26, "Vzz_axis": "at 84° to its shortest bond (to Y)", "isotope": "17O", "quadrupole_coupling_size_MHz": 0.889, "highest_NQR_line_MHz": 0.263}, "O9": {"Vzz_1e21_V_per_m2": -1.77, "asymmetry": 0.3, "Vzz_axis": "at 80° to its shortest bond (to Hf)", "isotope": "17O", "quadrupole_coupling_size_MHz": 1.09, "highest_NQR_line_MHz": 0.322}, "O10": {"Vzz_1e21_V_per_m2": 1.26, "asymmetry": 0.75, "Vzz_axis": "at 77° to its shortest bond (to Y)", "isotope": "17O", "quadrupole_coupling_size_MHz": 0.78, "highest_NQR_line_MHz": 0.215}, "O11": {"Vzz_1e21_V_per_m2": 1.3, "asymmetry": 0.83, "Vzz_axis": "at 68° to its shortest bond (to Y)", "isotope": "17O", "quadrupole_coupling_size_MHz": 0.805, "highest_NQR_line_MHz": 0.219}, "O12": {"Vzz_1e21_V_per_m2": 0.99, "asymmetry": 0.91, "Vzz_axis": "at 72° to its shortest bond (to Y)", "isotope": "17O", "quadrupole_coupling_size_MHz": 0.616, "highest_NQR_line_MHz": 0.165}}}, "structure": {"cell": {"a": 14.941, "b": 10.574, "c": 10.577, "beta": 134.9}, "sites": [["Y", "2a", 0, 0.0028, 0], ["Y", "2a", 0, 0.5, 0], ["Y", "2b", 0, 0.5612, 0.5], ["Y", "4c", -0.0055, 0.2769, 0.2407], ["Y", "4c", 0.0016, 0.7821, 0.7501], ["Y", "4c", 0.2187, 0.0311, 0.4709], ["Y", "4c", 0.221, 0.5325, 0.9678], ["Y", "4c", 0.252, 0.7785, 0.7232], ["Y", "4c", 0.2497, 0.7807, 0.2205], ["Hf", "2b", 0, 0.0635, 0.5], ["O", "4c", 0.0911, 0.9183, 0.4909], ["O", "4c", 0.1019, 0.15, 0.2154], ["O", "4c", 0.1011, 0.4086, 0.7104], ["O", "4c", 0.0999, 0.6527, 0.9899], ["O", "4c", 0.1236, 0.1286, 0.7609], ["O", "4c", 0.1305, 0.6417, 0.4778], ["O", "4c", 0.129, 0.9186, 0.979], ["O", "4c", 0.1297, 0.4194, 0.2799], ["O", "4c", 0.1314, 0.1767, 0.5167], ["O", "4c", 0.1425, 0.3838, 0.0208], ["O", "4c", 0.1363, 0.6821, 0.7555], ["O", "4c", 0.1437, 0.8784, 0.268]], "relaxed_in": "r²SCAN", "starting_structure": "a guess, made by putting other elements into another crystal's structure, and relaxing or resizing it with learned potentials"}, "ground_state": {"method": "r²SCAN", "program": "dft", "energy_above_hull_meV_per_atom": 27, "magnetic_order": "ferromagnetic", "kind_of_order_is_decided_in_this_method": false}, "notes_on_the_results": {"notes": ["By Löwdin's projections, O1's p orbital along the axis of Vzz holds 1.71 electrons, and the two across it 1.67 each on average; O6's p orbital along the axis of Vzz holds 1.66 electrons, and the two across it 1.69 each on average; O9's p orbital along the axis of Vzz holds 1.69 electrons, and the two across it 1.67 each on average. These counts move charge from anions to cations, so they compare only between sites with like neighbours, and to about 0.03 electron. In our tests an imbalance of under 0.2 electron followed the gradient poorly.", "At Y1, Y2, Y3, Y4, Y5, Y6, Y7, Y8, Y9 and Hf, a coarser mesh of k-points may change the gradient by up to a quarter, or by 0.04 × 10²¹ V/m² where it is small.", "Where the asymmetry is near 1, Vzz's sign and axis say little.", "The remaining notes are on the crystal's structure and ground state.", "The magnetic order is undecided, since no order with opposed spins was tried."]}, "run_times": {"this_property": ["r²SCAN single point with electric field gradients, 2 runs (40 atoms, spin-polarised): 2.7 min (105 k-points) and 4.2 min (192 k-points) on 16 vCPUs (AMD EPYC).", "r²SCAN single point (40 atoms, 180 k-points, spin-polarised): 4.5 min on 16 vCPUs (AMD EPYC).", "Together these used 3.0 vCPU-hours."]}}